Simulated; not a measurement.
{"formula": "CaRuF6", "space_group": "R-3", "property": "lattice thermal conductivity", "of": {"temperature_K": 300}, "method": {"name": "the phonons' Boltzmann equation with three-phonon, four-phonon and isotope scattering but none by spins, and wave-like tunnelling between branches, on forces from r²SCAN", "program": "The DFT code, phono3py 4.13 and FourPhonon 1.3, with our own scripts for the force constants", "known_error": "Our test against measurement left out runs that failed such a check."}, "notes": ["The crystal is taken as perfectly ordered, and any mixing of its elements on one kind of site, as in a solid solution, would usually lower the conductivity, and greatly if their masses differ widely.", "The forces are those of the ferromagnetic state that was calculated, at 0 K. Heat that the spins carry is left out, and so is their scattering of phonons. That scattering would lower the lattice's part, above all where the spins are disordered. In our test at 300 K, MnF₂, MnO and MnTe, and NiO and Fe₂O₃ with a U, came out at 0.7 to 1.4 times their measured conductivities, but Cr₂O₃ at 3.4 times.", "Wavevectors q are in the reciprocal axes of the conventional cell.", "The remaining notes are on the crystal's structure and ground state.", "r²SCAN can choose the wrong magnetic order, or give one to a crystal that really has none."], "caution": "Some of these results are doubtful; see the notes after them.", "structure": {"cell": {"a": 5.289, "c": 14.831}, "sites": [["Ca", "3a", 0, 0, 0], ["Ru", "3b", 0, 0, 0.5], ["F", "18f", 0.0332, 0.3813, 0.2434]], "relaxed_in": "r²SCAN", "starting_structure": "a calculated one, made by putting other elements into a structure from the Materials Project or the Crystallography Open Database and relaxing it with the learned potential PET-OMat"}, "values": {"conductivity_W_per_m_K": null}, "ground_state": {"method": "r²SCAN", "program": "dft", "energy_above_hull_meV_per_atom": 0, "magnetic_order": "ferromagnetic", "kind_of_order_is_decided_in_this_method": false}, "notes_on_the_results": {"notes": ["The conductivity isn't settled, since the fitted force constants miss the cubic forces by 35.1%, where the limit is 25%. That is a failure of the fit, which in a magnet or a metal can come of the electrons changing their state as the atoms move.", "Its phonons' widths are on average 16.0% of their frequencies, counting none as over 100%, where we trust this perturbation theory only up to 8%. Without four-phonon scattering, whose calculated rates are unsure once they are so high, the mean width would be 6.9%. The solution itself came to 1.07 W/(m K), as a mean over directions. That and the figures below may be far off, and count as no values. In our tests, crystals that were too anharmonic mostly came out at 0.4 to 0.9 times their measured conductivities, but CuI at 4 times. The force constants were fitted to the forces in 170 randomly displaced supercells, with Born charges found by perturbation theory with PBEsol+U, on the crystal as relaxed in that, with a U of 3.5 eV on Ru.", "By direction, the solution came to 0.97 W/(m K) in the plane of a and b, and 1.28 along c.", "The heat capacity is 2.34 MJ/(m³ K). In displacements as large as classical thermal motion's, the cubic forces are 19% of the harmonic ones. The strongest bonds set that figure, which says little of a loosely held atom. Over all the modes, most of which carry little heat, the phonons' widths are on average 16.0% of their frequencies, and would be 6.9% without four-phonon scattering. Four-phonon collisions make 39% of the scattering of those that carry the heat.", "Half of the heat is carried by phonons below 167 cm⁻¹, and nine tenths below 424, in a spectrum that reaches 667 and whose widest gap runs from 469 to 540. Half is carried by free paths of over 0.67 nm, in modes that hold 8.4% of the heat capacity. Half is carried by phonons that are faster than 2.1 km/s, and half by those that live longer than 0.33 ps. These medians follow whichever modes still carry the heat, so more scattering can raise them.", "By frequency, in steps of 100 cm⁻¹ from zero, the shares of the heat are 43, 11, 25, 6, 8 and 2%, with 4% above 600. By branch, counted from the lowest at each wavevector, the first 6 carry 18, 17, 5, 2, 2 and 4%, and the other 18 together 52%.", "These are the 8 modes with the largest shares of the heat on this mesh of 1,089 wavevectors, each with its number of equivalent wavevectors, its frequency, speed and lifetime, and their joint share: branch 2 at q = (1/11, 0, 0), ×6, 15 cm⁻¹, 3.8 km/s, 4.7 ps, 4.3%; branch 1 at q = (1/11, 0, 0), ×6, 8 cm⁻¹, 2.4 km/s, 5.8 ps, 2.1%; branch 1 at q = (1/11, 1/11, 0), ×6, 14 cm⁻¹, 2.9 km/s, 3.8 ps, 1.6%; branch 3 at q = (1/11, 0, 0), ×6, 21 cm⁻¹, 3.8 km/s, 1.6 ps, 1.5%; branch 2 at q = (0, 2/11, 1/3), ×6, 22 cm⁻¹, 2.4 km/s, 5.1 ps, 1.4%; branch 2 at q = (2/11, 0, 0), ×6, 30 cm⁻¹, 3.6 km/s, 1.8 ps, 1.1%; branch 1 at q = (2/11, −1/11, 1/3), ×6, 19 cm⁻¹, 2.7 km/s, 3.0 ps, 1.1%; branch 2 at q = (0, 1/11, 1/3), ×6, 21 cm⁻¹, 3.2 km/s, 1.5 ps, 1.0%. The modes nearest Γ also stand for the longer waves that the mesh misses, so their shares, and those of the lowest frequencies, depend on the mesh. The four-phonon rates are sampled at random, so the lifetime and share of a mode that is scattered mostly that way can be far off.", "It would be 59% higher without four-phonon scattering, the same with one isotope of each element, and 1% lower by relaxation times, which treat every collision as resisting the flow. Tunnelling between modes gives 53% of it, or 0.57 W/(m K), which is left out of the shares of the heat above. Our own correction for the longest sound waves, which phono3py's mesh samples poorly, gives 3% of the conductivity. In grains of 100 nm, whose walls scatter every phonon, it is 1.06 W/(m K), or 99% as much. That includes 0.57 W/(m K) of tunnelling, which was calculated again with the walls' scattering added to the modes' widths. Of the heat in those grains, tunnelling aside, half is carried below 173 cm⁻¹ and nine tenths below 426, and the lowest three branches carry 39%. With tunnelling, the conductivity within such a grain is 0.96 W/(m K) along a, 0.96 along b and 1.26 along c. Tunnelling isn't calculated again for the mean values without four-phonon scattering and with one isotope of each element, but is held at 0.57 W/(m K).", "By the fitted force constants, the lowest optical mode at Γ is 95 cm⁻¹, with 100% of its kinetic energy on F; and the lowest mode of the waves that double the cell, at q = (0, 1/2, 1), is 36 cm⁻¹, moving the atoms mostly perpendicular to c, with 42% of its kinetic energy on Ru, 42% on F and 16% on Ca. Under 40 cm⁻¹ the fit can be off by tens of cm⁻¹, and can hide a weak instability. A mode can be low because its atoms are heavy, so these shares needn't show which atom is held most loosely.", "At 300 K its phonons are strongly damped. Heat then also shifts their frequencies, which is left out, and can change the value by a third or more.", "A separate calculation of its harmonic spectrum, by frozen waves, found no imaginary mode at its own wavevectors.", "The remaining notes are on the crystal's structure and ground state.", "The magnetic order is undecided, since the lowest states are too close to rank with confidence.", "A distortion to a lower symmetry strains the crystal by up to 0.8% and shifts atoms by up to 0.03 Å, which is averaged out in the structure that is given.", "Without a U, the gap in r²SCAN of a compound with moments on an open d shell can be several times too narrow.", "The ground state leaves out spin–orbit coupling, which is strong on Ru, and can change or remove the moments, and with them the order and any gap."]}, "run_times": {"this_property": ["Drawing of randomly displaced supercells: 1 s on 4 vCPUs (AMD EPYC).", "r²SCAN single point, 174 runs (spin-polarised): from 11 s (24 atoms, 18 k-points) to 96 s (40 atoms, 20 k-points) on 16 vCPUs (AMD EPYC), summing to 79 min.", "PBEsol+U single point, 4 runs (8 atoms, spin-polarised): from 4 s (48 k-points, light settings) to 13 s (100 k-points) on 4 vCPUs (AMD EPYC), summing to 39 s.", "PBEsol+U search for the lowest filling of the orbitals, 2 runs (8 atoms, 3×3×3 k-mesh, spin-polarised, light settings): 6 to 24 s each on 4 vCPUs (AMD EPYC).", "PBEsol+U relaxation, 2 runs (8 atoms, spin-polarised): 18 s (7×7×7 k-mesh, 2 steps) and 24 s (100 k-points, 13 steps) on 16 vCPUs (AMD EPYC).", "PBEsol+U single point with band energies, 2 runs (8 atoms, 7×7×7 k-mesh, spin-polarised): 11 s (bands at 59 k-points) and 18 s (bands at 260 k-points) on 16 vCPUs (AMD EPYC).", "PBEsol+U DFPT permittivity and Born charges with their ground state (8 atoms, 5×5×5 k-mesh, further k-points of its own for the field's response, spin-polarised): 2.0 min on 16 vCPUs (AMD EPYC).", "phono3py and FourPhonon, phonon Boltzmann transport with three-phonon scattering and randomly sampled four-phonon processes, after a fit of force constants to given forces (8 atoms, 1,089 three-phonon q-points): 3.8 min on 16 vCPUs (AMD EPYC).", "Together these used 23 vCPU-hours."]}}